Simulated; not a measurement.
{"formula": "Al2SiTe", "space_group": "I-42d", "property": "point defect", "of": {"defect": "Te on Al's site"}, "method": {"name": "DD-RSH-CAM supercell at one k-point, with the atoms held where r²SCAN+rVV10 left them after a search in PBEsol, and corrected for its size", "program": "VASP 6.6.1, with our DFT code for the band gap and the permittivities, and pydefect 0.10.1 for the correction"}, "notes": ["Charges from +3 to −1 were calculated, in a supercell of 48 atoms whose images lie 11.1 Å apart. There, at one mean-value k-point, away from Γ, VASP relaxed 19 defect structures with PBEsol, and then, with r²SCAN+rVV10, the best at each charge that the defect held. A relaxation stops, often at its first step in the second functional, once it is predicted to gain under 4 meV more in the first or 8 meV in the second, and that gain is counted. One that runs out of steps may have up to 50 meV left. The size correction (after Kumagai and Oba) uses a static permittivity of 11.5 to 12.1 by axis.", "Only the nearest neighbours are listed, so longer bonds may be left out.", "The remaining notes are on the crystal's structure and ground state.", "The gap in r²SCAN+rVV10 is typically 20 to 30% too narrow, by our tests.", "With spin–orbit coupling a gap in r²SCAN+rVV10 is usually too narrow, so it needn't be nearer the real one than the gap without."], "caution": "Some of these results are doubtful; see the notes after them.", "structure": {"cell": {"a": 5.941, "c": 11.883}, "sites": [["Al", "8d", 0.2047, 0.25, 0.125], ["Si", "4a", 0, 0, 0], ["Te", "4b", 0, 0, 0.5]], "relaxed_in": "r²SCAN+rVV10", "starting_structure": "a calculated one from the Alexandria database"}, "values": {"host_band_gap_eV": 1.65, "stable_charges": [1, 0, -1], "transition_levels": [{"charges": "+1/0", "above_valence_band_eV": 0.37, "below_conduction_band_eV": 1.28}, {"charges": "0/-1", "above_valence_band_eV": 0.9, "below_conduction_band_eV": 0.75}]}, "ground_state": {"method": "r²SCAN+rVV10", "program": "our DFT code", "energy_above_hull_meV_per_atom": 41, "magnetic_order": "none"}, "notes_on_the_results": {"notes": ["VASP then ran DD-RSH-CAM on five of the defect's structures and on the perfect cell, with the atoms held. Those are the states that were stable in r²SCAN or might become so, and the hybrid hasn't tested any other charge. The valence-band top is the perfect cell's highest level, moved by r²SCAN's step from its k-point to the true top, and the gap of 1.6 eV is DD-RSH-CAM's by our DFT code. These values leave out spin–orbit coupling, which narrows the ground state's gap by 0.12 eV. DD-RSH-CAM's share of exact exchange falls from 100% at short range to 10% at long range, which is the inverse of the crystal's electronic permittivity, and is half way between at 0.4 Å.", "As the Fermi level rises through the gap, the defect's charge goes from +1 to 0, then −1. (+1/0) lies 0.37 eV above the valence-band top and 1.28 eV below the conduction-band bottom. (0/−1) lies 0.90 eV above the valence-band top and 0.75 eV below the conduction-band bottom.", "Counting from the valence-band top, the study from r²SCAN+rVV10's energies, in HSE06's gap of 1.6 eV, has (+1/0) at 0.32 eV; (0/−1) at 0.89 eV. That puts (+1/0) 1.26 eV and (0/−1) 0.69 eV below HSE06's conduction-band bottom.", "At a charge of +1, it has 2 Si at 2.62 Å and 2 Te at 3.04 to 3.11 Å, where Al had 2 Si at 2.43 Å and 2 Te at 2.74 Å, and lies 0.3 Å off the site. At a charge of 0, with one unpaired electron and 76% of the atoms' spin on two Te, it has 2 Si at 2.55 Å and 1 Te at 3.15 Å, where Al had 2 Si at 2.43 Å and 2 Te at 2.74 Å (of which 1 Te is now 3.66 Å away), and lies 1.0 Å off the site. At a charge of −1, it has 2 Si at 2.54 Å and 1 Te at 3.32 Å, where Al had 2 Si at 2.43 Å and 2 Te at 2.74 Å (of which 1 Te is now 3.57 Å away), and lies 0.8 Å off the site.", "In r²SCAN another spin lay about as low at a charge of +1. The hybrid wasn't run with that spin, so such a charge may be more stable than it seems here."], "on_the_method": {"known_error": "This sort of defect wasn't checked systematically, but donors' levels deeper than 0.1 eV were 0.4 eV from measured ones on average, and anion vacancies' 0.2 eV."}}, "run_times": {"this_property": ["Our DFT code, r²SCAN DFPT permittivity and Born charges with their ground state (8 atoms, 147 k-points, 8×8×8 k-mesh for the density and further k-points of its own for the field's response): 3.1 min on 4 vCPUs (AMD EPYC 7R32).", "Our DFT code, RPA@r²SCAN dielectric matrix at one q-point with its ground state (8 atoms, 4 k-points, 875 empty bands, 150 eV screening cutoff): 17 s on 16 vCPUs (AMD EPYC).", "Our DFT code, DD-RSH-CAM single point (8 atoms, 75 k-points): 36 s on 16 vCPUs (AMD EPYC).", "Our DFT code, DD-RSH-CAM's screened stand-in single point with band energies (8 atoms, 75 k-points, bands at 3 k-points): 67 s on 16 vCPUs (AMD EPYC).", "Our DFT code, r²SCAN single point, 2 runs (8 atoms): 4 s (75 k-points) and 9 s (200 k-points) on 4 vCPUs.", "Our DFT code, r²SCAN single point with band energies, 3 runs (8 atoms, 75 k-points): from 5 s (bands at 6 k-points) to 8 s (bands at 22 k-points) on 4 vCPUs, summing to 20 s.", "Our DFT code, HSE06 single point with band energies (8 atoms, 75 k-points, bands at 3 k-points): 58 s on 16 vCPUs (AMD EPYC).", "Our DFT code, r²SCAN single point with band energies (8 atoms, 5×5×5 k-mesh, bands at 4 k-points): 7 s on 4 vCPUs (AMD EPYC).", "Our DFT code, r²SCAN DFPT Γ-point phonons, permittivity and Born charges with their ground state (8 atoms, 147 k-points, 8×8×8 k-mesh for the density and further k-points of its own for the field's response): 28 s on 16 vCPUs (AMD EPYC).", "pydefect, finite-size charge corrections, 25 runs: 2 to 3 s each on 4 vCPUs, summing to 61 s.", "Its runs, timed or not, include those on the perfect crystal, and the semilocal search for the defect's structures."]}}